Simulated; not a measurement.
{"formula": "C", "space_group": "Fd-3m", "property": "band gap", "method": {"name": "HSE06, without phonons or spin–orbit coupling, but for the values that name the coupling", "program": "dft"}, "notes": ["HSE06's band edges were sought on its k-mesh, at points where the ground state's bands lie at or near their edges, and where its own levels pointed to a narrower gap. So a place that symmetry doesn't fix is usually taken from those bands, and is only rough.", "Coordinates of k are in the reciprocal axes of the conventional cell.", "The remaining notes are on the crystal's structure and ground state.", "A real form can lie above another if it is made at high pressure or temperature. DFT can also misrank two forms, as r²SCAN puts rutile above anatase, and hcp Co above bcc."], "caution": "The crystal's structure or ground state is in some doubt; see the notes after the results.", "structure": {"origin_choice": 2, "cell": {"a": 3.56}, "sites": [["C", "8a", 0.125, 0.125, 0.125]], "relaxed_in": "r²SCAN", "starting_structure": "a measured one from the Crystallography Open Database"}, "values": {"band_gap_eV": 5.3, "gap_type": "indirect", "valence_top_at": "Γ", "conduction_bottom_at": "near k = (0.72, 0, 0)", "least_direct_gap_eV": 7.0, "least_direct_gap_at": "Γ", "band_gap_with_spin_orbit_eV": 5.3}, "measured": ["The measured band gap is 5.47 eV, at an unstated temperature, on a single crystal, taken here to be of the form with space group Fd-3m (quoted by Kim et al., Nanomaterials, 2023).", "The measured least direct gap is about 7.3 eV, at liquid nitrogen temperature, by ultraviolet reflectance, on single crystals (Roberts, NASA technical report, 1967).", "Another published value of the least direct gap is 7.06 eV, extrapolated to 0 K, by spectroscopic ellipsometry, on type IIa diamond, or 7.14 eV by another analysis of the spectra (quoted by Ramírez et al., arXiv:0804.3547, 2008).", "A measured gap includes the effects of vibrations and of spin–orbit coupling, which usually narrow it, and an optical one is lower again by the exciton's binding. Where the gap is indirect, a value that isn't said to be direct or indirect may be the lowest direct gap.", "Measured: band gap 5.5 eV (diamond).", "Measured: band gap 5.5 eV (diamond, 298 K).", "Measured: band gap 5.5 eV (diamond, bulk).", "Measured: smallest direct gap 7.3 eV (diamond, 298 K).", "Measured: smallest direct gap 7.3 eV (diamond)."], "ground_state": {"method": "r²SCAN", "program": "dft", "energy_above_hull_meV_per_atom": 113, "band_gap_eV": 4.36, "magnetic_order": "none"}, "notes_on_the_results": {"notes": ["Spin–orbit coupling doesn't change the gap in r²SCAN on this structure, and so is taken not to change HSE06's.", "The remaining notes are on the crystal's structure and ground state.", "Another structure of this formula, a measured one (COD 1200018) in space group R-3m, whose strongest bonds, judged by their lengths, form layers, lies 113 meV per atom below the crystal."], "on_the_method": {"known_error": "In our tests on crystals other than halides to which it gave 4 to 6 eV, HSE06 missed 14 measured band gaps by 0.4 eV on average, nearly always too narrow, and 28 edges of absorption by as much, either way."}}, "run_times": {"this_property": ["HSE06 single point with band energies (2 atoms, 432 k-points, bands at 2 k-points): 8 s on 16 vCPUs (Intel Xeon).", "r²SCAN+SOC single point with band energies (2 atoms, 9×9×9 k-mesh, with a search for the band edges): 2 s on 4 vCPUs (Intel Xeon).", "Together these used 2.3 vCPU-minutes.", "Of these, the runs added for a study of the band edges with spin–orbit coupling used 8 vCPU-seconds."]}}